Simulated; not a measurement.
{"formula": "Sr2Au7Ga2", "space_group": "C2/m", "property": "Mössbauer parameters", "of": {"nucleus": "197Au"}, "method": {"name": "r²SCAN", "program": "dft", "known_error": "Those of linear gold(I) were 11 to 38% too small, and those of square-planar gold(III) up to 1.9 mm/s off, most of all where the measured one is near zero."}, "notes": ["Spin–orbit coupling is left out, which can move the gradients at and beside Au. In our tests it moved some heavy elements' by next to nothing, and Bi's in Bi₂Se₃ by over half.", "The line was fitted to shifts from −1.47 to +2.45 mm/s, so one outside that range may be further off."], "structure": {"cell": {"a": 10.762, "b": 8.942, "c": 5.545, "beta": 115.44}, "sites": [["Sr", "4g", 0, 0.2504, 0], ["Au", "2c", 0, 0, 0.5], ["Au", "4i", 0.2603, 0, 0.0021], ["Au", "8j", 0.1628, 0.2578, 0.6416], ["Ga", "4i", 0.2627, 0, 0.51]], "relaxed_in": "r²SCAN", "starting_structure": "a calculated one from the Alexandria database"}, "values": {"sites": {"Au1": {"isomer_shift_mm_per_s": null, "quadrupole_splitting_mm_per_s": 2.74, "Vzz_1e21_V_per_m2": 25.3, "asymmetry": 0.36, "Vzz_axis": "at 88° to its shortest bond (to Au)"}, "Au2": {"isomer_shift_mm_per_s": null, "quadrupole_splitting_mm_per_s": 2.31, "Vzz_1e21_V_per_m2": 21.7, "asymmetry": 0.06, "Vzz_axis": "at 70° to its shortest bond (to Ga)"}, "Au3": {"isomer_shift_mm_per_s": null, "quadrupole_splitting_mm_per_s": -1.86, "Vzz_1e21_V_per_m2": -16.8, "asymmetry": 0.54, "Vzz_axis": "towards a neighbouring Au"}}}, "ground_state": {"method": "r²SCAN", "program": "dft", "energy_above_hull_meV_per_atom": 79, "magnetic_order": "none"}, "notes_on_the_results": {"notes": ["The parameters are for atoms at rest. Velocities are for the γ ray of 77.3 keV. The splitting has the sign of eQVzz, for the ground level's tabulated quadrupole moment Q of +547 mb (Stone, IAEA, INDC(NDS)-0833, 2021). A site's number counts its element's sites in the structure's order.", "At Au1 the isomer shift comes out as +2.44 mm/s.", "At Au2 the isomer shift comes out as +2.68 mm/s.", "At Au3 the isomer shift comes out as +3.19 mm/s.", "By Löwdin's projections in the DFT code, Au1's d orbitals hold 9.69 electrons, and dxy + dx²−y² − (dxz + dyz)/2 − dz² is −0.04, with z along the axis of Vzz; Au2's d orbitals hold 9.70 electrons, and dxy + dx²−y² − (dxz + dyz)/2 − dz² is −0.03, with z along the axis of Vzz; Au3's d orbitals hold 9.67 electrons, and dxy + dx²−y² − (dxz + dyz)/2 − dz² is +0.05, with z along the axis of Vzz. These counts move charge from anions to cations, so they compare only between sites with like neighbours, and to about 0.03 electron. A positive imbalance makes Vzz more positive, but uneven p orbitals, which aren't counted, often outweigh it.", "The isomer shift is against a source in Pt, from the density at the nucleus by a straight line that is fitted to the measured shifts of 12 sites. It misses those by nearly a fifth of their range, so the shift isn't given as a value."]}, "run_times": {"this_property": ["r²SCAN single point with electric field gradients (11 atoms, 864 k-points): 69 s on 16 vCPUs (Intel Xeon).", "r²SCAN single point with electric field gradients on a coarser k-mesh as a check (11 atoms, 384 k-points): 98 s on 4 vCPUs (Intel Xeon).", "r²SCAN single point (11 atoms, 384 k-points): 25 s on 16 vCPUs (Intel Xeon).", "Together these used 32 vCPU-minutes."]}}